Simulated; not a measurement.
{"material": "amorphous SiO₂/largely crystalline HfO₂ with an oxide layer of Pr, at 3.6×10¹⁴ cations/cm²", "family": "thinner and thicker dipole layers between amorphous silica and largely crystalline hafnia", "design": {"dopant": "Pr", "codopant": null, "share": 50, "cations": 4}, "added_cations_1e14_per_cm2": {"Pr": 3.63}, "method": "Learned potentials made this structure. NEP89 quenched the two films, and PET-MAD relaxed them, and then, with every mass set to 25 u, melted the middle of the stack at 5000 K, held it at 3200 K for 4.5 ps, cooled it to 1400 K in 9 ps and then to 100 K, and relaxed it. r²SCAN in our DFT code at 500 eV (PAW, Γ point, dipole correction) then relaxed it for up to 12 steps, towards 0.12 eV/Å. Atoms tagged 0 stayed where the potentials put them, and those tagged 2 moved as one body. The undoped stacks' and crystalline oxides' values were calculated beforehand in our DFT code, with the same PAW files. A threshold shift is the vacuum step of a blank, which is the same stack with a layer of HfO₂, less this stack's. The learned potential is poor for open 4f shells, so it melted La in place of Pr, and only the DFT relaxation tells the two apart. There Pr is trivalent, with its 4f electrons held in the core, so their levels are left out of the gap. The blank's layer has as many cations as this one. What HSE06 adds to the blank is taken from a blank with eight. No cell was tested for whether bonds still join the silica to the hafnia.", "check_against_measurements": "At this dose the method failed its check. With La, Al and Y, mean shifts from the blank were 0.165 V off, where predicting no shift gives 0.166, though the three came out in the measured order. From the stack with no layer, which wasn't the check's zero, they were 0.05 V off. The measured values were interpolated or scaled from other doses, and the other elements and quantities are unchecked at this one. No measured shift was compared for Pr.", "limits": "There is no silicon channel, gate metal or fixed charge, and the layer was put at the interface by hand. The potentials have no explicit long-range electrostatics. PET-MAD's energies favour large dipoles more than r²SCAN's do, so it probably exaggerates differences between layers. The slab's free faces can set its gap. The melt's height is fixed by an assumed volume for each oxide, which the added thickness mostly repeats.", "note": "This is one small glass. Its step scatters from glass to glass by 0.6 to 1.2 V, depending on the layer, so only the mean of many is a prediction. A state's shares are as our DFT code divides it among the atoms, and another division would give other shares.", "caution": "Some of these results are doubtful; see the notes after them.", "zero_of_the_shifts": "The blank only adds HfO₂ to HfO₂, which should shift nothing, yet its vacuum step lies 0.21 ± 0.05 V from that of the stack with no layer, for an unknown cause. So the zero of these shifts is unsure by about that much, and those from the blank were mostly more negative than the measured ones.", "threshold_shift_of_all_cells_V": {"mean": -0.309, "standard_error": 0.072, "cells": 127, "mean_from_the_stack_with_no_layer": -0.095}, "r2SCAN": {"vacuum_step_hafnia_less_silica_eV": -0.07, "slab_gap_eV": 4.011, "highest_filled_state_shares": {"O": 0.95, "Si": 0.0, "Hf": 0.05, "Pr": 0.0}, "lowest_empty_state_shares": {"O": 0.56, "Si": 0.08, "Hf": 0.1, "Pr": 0.27}, "threshold_shift_V": -1.722, "largest_force_left_eV_per_angstrom": 0.069, "dopants": {"Pr": {"effective_coordination_number": 4.77, "oxygen_bond_angstrom": 2.382, "share_of_its_oxygens_on_Si": 0.4, "share_of_its_oxygens_on_Hf": 0.6}}, "Si_O_Si_bridges": 44, "oxygens_on_one_Si": 8, "O_O_bonds": 0}, "structure_from_the_learned_potentials": {"cell_angstrom": [10.5, 10.5, 28.0], "elements": "O Si O O O O O O O O O O O Si Si Si O O Si Si O O O O Si Si O Si Si O Si O Si O O O O Si O Si Si O O O Si O O O O O Si O O O O O O O Si O Si O Si O O Si Si Si Si O O O O Hf O O O Hf O O O Hf O O Hf O O Hf Hf O O Hf O O O O Hf O O O O Hf Hf O Hf O Hf Hf O Hf O O O Hf O O Hf O O Hf O O O Hf Hf O Hf O O O O Hf Hf O O Hf O O O O O Hf O O O O O Pr Pr O O Pr O Pr", "tags": "1001100011101111001100100000111001101100011111010110100111100001110011001211212221112211222111111221212222212112122211212211211122122112211122211111111111", "positions_angstrom": [[10.036, 8.279, 12.4], [8.002, 7.991, 6.081], [7.133, 3.147, 7.452], [7.964, 6.481, 9.49], [0.724, 4.471, 9.643], [8.863, 3.274, 5.544], [6.727, 7.056, 5.694], [1.797, 2.548, 8.531], [8.894, 2.673, 12.684], [6.437, 2.306, 14.075], [1.541, 6.783, 10.574], [3.029, 1.208, 6.617], [2.224, 7.462, 17.047], [6.157, 0.846, 11.164], [3.462, 1.496, 15.563], [1.997, 8.274, 10.983], [7.755, 9.486, 5.419], [6.931, 1.698, 5.195], [5.066, 2.565, 13.296], [0.974, 0.792, 14.389], [6.109, 5.636, 7.827], [7.339, 0.576, 7.555], [0.001, 2.182, 10.55], [2.779, 5.827, 8.433], [5.842, 5.8, 6.24], [6.678, 1.872, 8.322], [9.803, 2.257, 8.0], [6.895, 0.259, 5.997], [4.687, 9.03, 9.495], [2.091, 8.492, 12.604], [9.982, 1.747, 12.011], [10.271, 7.116, 8.212], [10.006, 3.238, 6.681], [4.573, 0.514, 16.214], [5.1, 4.071, 12.617], [5.298, 10.439, 5.999], [5.784, 5.439, 10.512], [4.567, 5.256, 11.6], [10.113, 4.796, 7.127], [2.876, 5.554, 6.833], [8.895, 7.682, 8.87], [6.869, 1.779, 9.966], [4.393, 6.508, 12.584], [5.445, 10.107, 10.387], [9.943, 9.336, 11.161], [2.6, 2.149, 16.784], [8.03, 8.326, 7.666], [4.909, 1.622, 11.962], [1.516, 6.285, 6.248], [6.903, 0.092, 12.345], [0.72, 8.378, 13.526], [4.183, 9.732, 8.164], [9.436, 0.226, 11.746], [0.881, 2.665, 6.032], [4.234, 6.1, 6.109], [8.981, 8.798, 10.005], [3.198, 4.802, 10.826], [3.898, 2.626, 14.441], [2.041, 5.422, 9.841], [3.01, 3.944, 6.639], [10.464, 6.344, 6.788], [6.355, 4.455, 5.425], [4.367, 0.51, 7.202], [2.558, 0.52, 14.611], [0.931, 9.38, 10.472], [6.362, 6.312, 9.27], [2.219, 2.569, 6.951], [7.271, 3.165, 5.839], [0.381, 2.898, 9.207], [5.619, 7.75, 9.268], [9.401, 7.14, 5.782], [5.075, 1.674, 8.105], [0.428, 4.92, 18.151], [9.277, 10.063, 22.377], [8.887, 4.07, 15.782], [1.224, 4.558, 15.537], [5.777, 8.599, 20.984], [10.097, 5.761, 15.387], [2.277, 0.822, 20.797], [2.278, 3.348, 20.985], [7.528, 0.856, 22.753], [9.22, 6.102, 18.64], [7.601, 5.032, 18.022], [9.65, 7.049, 16.892], [7.526, 7.481, 21.273], [4.026, 6.107, 22.745], [8.998, 5.968, 13.838], [2.325, 0.828, 18.692], [2.278, 10.064, 22.378], [4.028, 8.915, 22.805], [9.275, 0.817, 20.794], [5.882, 8.356, 18.8], [9.344, 9.79, 16.922], [3.736, 8.141, 14.839], [5.343, 7.495, 17.105], [4.019, 1.864, 19.161], [5.73, 1.128, 18.297], [4.028, 0.857, 22.748], [2.278, 8.597, 20.986], [0.925, 7.133, 14.501], [5.778, 6.073, 20.792], [0.744, 3.09, 16.994], [4.027, 2.232, 21.278], [9.277, 3.342, 20.989], [5.778, 4.816, 22.374], [7.524, 3.667, 22.804], [4.026, 7.483, 21.275], [7.826, 3.109, 17.244], [7.526, 8.915, 22.8], [3.792, 8.929, 16.617], [7.066, 10.004, 18.709], [0.529, 3.664, 22.804], [5.759, 3.201, 17.445], [5.778, 10.066, 22.377], [9.279, 8.594, 20.986], [0.525, 6.105, 22.754], [8.917, 0.443, 18.521], [6.448, 9.151, 14.606], [9.281, 6.066, 20.793], [2.293, 6.19, 18.617], [2.272, 6.071, 20.795], [4.028, 3.666, 22.803], [4.504, 9.846, 18.438], [0.446, 8.784, 17.508], [0.527, 7.477, 21.279], [5.533, 5.212, 15.409], [5.508, 5.204, 17.303], [3.51, 5.106, 17.465], [0.528, 8.914, 22.805], [7.527, 6.108, 22.745], [0.494, 7.383, 19.12], [2.277, 4.815, 22.377], [7.526, 2.229, 21.279], [2.094, 9.962, 17.117], [9.546, 2.235, 17.754], [0.528, 2.229, 21.278], [5.777, 3.349, 20.983], [7.656, 7.416, 19.174], [7.455, 2.053, 19.151], [3.956, 7.298, 19.237], [5.78, 0.823, 20.796], [9.278, 4.814, 22.377], [0.525, 0.854, 22.749], [0.356, 10.178, 18.952], [7.29, 1.207, 16.745], [0.801, 1.497, 12.937], [0.273, 1.667, 15.514], [3.227, 5.86, 14.929], [5.042, 8.846, 13.072], [3.471, 8.551, 10.437], [0.35, 9.752, 14.346], [7.581, 4.374, 13.621], [1.143, 2.328, 18.928], [7.837, 0.273, 14.631]]}, "structure_after_r2SCAN": {"cell_angstrom": [10.5, 10.5, 28.0], "elements": "O Si O O O O O O O O O O O Si Si Si O O Si Si O O O O Si Si O Si Si O Si O Si O O O O Si O Si Si O O O Si O O O O O Si O O O O O O O Si O Si O Si O O Si Si Si Si O O O O Hf O O O Hf O O O Hf O O Hf O O Hf Hf O O Hf O O O O Hf O O O O Hf Hf O Hf O Hf Hf O Hf O O O Hf O O Hf O O Hf O O O Hf Hf O Hf O O O O Hf Hf O O Hf O O O O O Hf O O O O O Pr Pr O O Pr O Pr", "tags": "1001100011101111001100100000111001101100011111010110100111100001110011001211212221112211222111111221212222212112122211212211211122122112211122211111111111", "positions_angstrom": [[10.228, 8.272, 12.384], [8.002, 7.991, 6.081], [7.133, 3.147, 7.452], [8.0, 6.451, 9.462], [0.743, 4.458, 9.646], [8.863, 3.274, 5.544], [6.727, 7.056, 5.694], [1.797, 2.548, 8.531], [9.075, 2.556, 12.821], [6.594, 2.275, 13.975], [1.543, 6.727, 10.61], [3.029, 1.208, 6.617], [2.528, 7.49, 16.885], [6.171, 0.826, 11.15], [3.706, 1.569, 15.483], [2.07, 8.225, 10.898], [7.755, 9.486, 5.419], [6.931, 1.698, 5.195], [5.222, 2.599, 13.242], [1.258, 0.823, 14.274], [6.109, 5.636, 7.827], [7.339, 0.576, 7.555], [-0.034, 2.179, 10.527], [2.779, 5.827, 8.433], [5.842, 5.8, 6.24], [6.678, 1.872, 8.322], [9.803, 2.257, 8.0], [6.895, 0.259, 5.997], [4.727, 9.01, 9.463], [2.283, 8.561, 12.48], [10.133, 1.698, 12.025], [10.271, 7.116, 8.212], [10.006, 3.238, 6.681], [4.835, 0.608, 16.121], [5.32, 4.066, 12.494], [5.298, 10.439, 5.999], [5.77, 5.514, 10.451], [4.619, 5.236, 11.573], [10.113, 4.796, 7.127], [2.876, 5.554, 6.833], [8.895, 7.682, 8.87], [6.871, 1.759, 9.949], [4.42, 6.456, 12.584], [5.348, 10.101, 10.442], [10.053, 9.3, 11.136], [2.839, 2.194, 16.704], [8.03, 8.326, 7.666], [4.963, 1.61, 11.967], [1.516, 6.285, 6.248], [7.001, 0.045, 12.246], [0.961, 8.412, 13.454], [4.183, 9.732, 8.164], [9.573, 0.18, 11.772], [0.881, 2.665, 6.032], [4.234, 6.1, 6.109], [9.014, 8.766, 10.037], [3.245, 4.756, 10.814], [4.09, 2.76, 14.405], [2.07, 5.392, 9.855], [3.01, 3.944, 6.639], [10.464, 6.344, 6.788], [6.355, 4.455, 5.425], [4.367, 0.51, 7.202], [2.848, 0.594, 14.489], [1.003, 9.328, 10.364], [6.398, 6.348, 9.236], [2.219, 2.569, 6.951], [7.271, 3.165, 5.839], [0.382, 2.897, 9.205], [5.785, 7.842, 9.199], [9.401, 7.14, 5.782], [5.075, 1.674, 8.105], [0.705, 4.946, 18.008], [9.583, 10.082, 22.224], [9.094, 4.117, 15.648], [1.452, 4.59, 15.391], [6.083, 8.619, 20.831], [10.317, 5.782, 15.221], [2.583, 0.842, 20.644], [2.584, 3.367, 20.832], [7.833, 0.876, 22.6], [9.516, 6.152, 18.492], [7.884, 5.098, 17.87], [9.93, 7.084, 16.732], [7.832, 7.5, 21.12], [4.331, 6.126, 22.592], [9.253, 5.971, 13.66], [2.605, 0.862, 18.56], [2.583, 10.084, 22.225], [4.334, 8.934, 22.652], [9.581, 0.836, 20.641], [6.199, 8.398, 18.651], [9.622, 9.851, 16.754], [3.932, 8.238, 14.711], [5.636, 7.516, 16.965], [4.298, 1.894, 19.012], [6.004, 1.161, 18.149], [4.333, 0.876, 22.595], [2.583, 8.617, 20.833], [1.19, 7.153, 14.399], [6.084, 6.093, 20.639], [1.003, 3.132, 16.877], [4.333, 2.251, 21.125], [9.583, 3.362, 20.836], [6.083, 4.836, 22.221], [7.83, 3.686, 22.65], [4.331, 7.503, 21.122], [8.084, 3.149, 17.162], [7.832, 8.934, 22.647], [4.081, 8.973, 16.497], [7.365, 10.047, 18.532], [0.834, 3.683, 22.65], [6.025, 3.268, 17.34], [6.084, 10.085, 22.224], [9.584, 8.613, 20.832], [0.83, 6.124, 22.6], [9.221, 0.472, 18.376], [6.677, 9.131, 14.582], [9.586, 6.086, 20.64], [2.597, 6.236, 18.474], [2.577, 6.091, 20.642], [4.334, 3.686, 22.65], [4.807, 9.876, 18.302], [0.724, 8.823, 17.324], [0.832, 7.497, 21.126], [5.882, 5.238, 15.23], [5.813, 5.268, 17.127], [3.8, 5.17, 17.265], [0.834, 8.933, 22.652], [7.832, 6.127, 22.592], [0.804, 7.415, 18.952], [2.582, 4.835, 22.224], [7.832, 2.249, 21.126], [2.382, 10.0, 16.981], [9.818, 2.261, 17.592], [0.833, 2.248, 21.124], [6.083, 3.368, 20.83], [7.972, 7.466, 19.021], [7.75, 2.082, 19.004], [4.247, 7.323, 19.073], [6.086, 0.842, 20.643], [9.583, 4.834, 22.224], [0.831, 0.874, 22.596], [0.628, 10.174, 18.795], [7.539, 1.281, 16.581], [1.05, 1.452, 12.788], [0.556, 1.73, 15.366], [3.394, 5.932, 14.91], [5.3, 8.761, 12.997], [3.518, 8.33, 10.248], [0.643, 9.778, 14.294], [7.749, 4.365, 13.644], [1.386, 2.331, 18.822], [8.039, 0.323, 14.516]]}, "notes_on_the_results": {"known_limit": "Where our DFT code holds a lanthanide's 4f shell in the core, it uses pslibrary's PAW files with an added f projector. That projector was set by agreement with VASP, so a repeat in VASP isn't wholly independent. "}, "run_times": ["melt and quench of 2 cells with the learned potential PET-MAD, 64 runs (154 atoms): 2,975 to 7,373 s each on 4 vCPUs (AMD EPYC, Intel Xeon).", "r²SCAN relaxation in our DFT code, 128 runs (154 atoms): 126 to 710 s each on 16 vCPUs (AMD EPYC, Intel Xeon).", "HSE06 single point in our DFT code, 4 runs (154 atoms): 412 to 942 s each on 16 vCPUs (AMD EPYC, Intel Xeon)."]}